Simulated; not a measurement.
{"formula": "Mg3Hg2Se5", "space_group": "I-4m2", "property": "spin–orbit splittings at the band edges", "method": {"name": "r²SCAN with spin–orbit coupling", "program": "dft", "known_error": "In our tests on 11 semiconductors with no atom heavier than tellurium, r²SCAN's split-off energies were typically 5% under the measured ones (in Carrier and Wei, arXiv:cond-mat/0403409), while its gaps are usually too narrow, and its spin splittings have had only one test against measurement (Sakano et al., arXiv:1205.3005)."}, "notes": ["The bands, and so the gap, were made self-consistent with spin–orbit coupling, with no atom moved.", "Coordinates of k are in the reciprocal axes of the conventional cell.", "The remaining notes are on the crystal's structure and ground state.", "Without spin–orbit coupling, a narrow gap in r²SCAN+rVV10 of a compound of Sb, Te, Hg or Tl can be too wide as well as too narrow."], "values": {"r²SCAN_gap_without_the_coupling_eV": 1.01, "r²SCAN_gap_with_the_coupling_eV": 0.93, "valence_top_at": "near k = (0.01, 0, 0)", "conduction_bottom_at": "Γ", "valence_split_off_energy_eV": 0.23, "valence_spin_splitting_meV": 5, "valence_spin_splitting_coefficient_α_eV_Å": 0.27, "conduction_spin_splitting_meV": 0, "conduction_spin_splitting_coefficient_α_eV_Å": "under 0.05"}, "structure": {"cell": {"a": 4.263, "c": 29.93}, "sites": [["Mg", "2a", 0, 0, 0], ["Mg", "4e", 0, 0, 0.4035], ["Hg", "4e", 0, 0, 0.1972], ["Se", "2c", 0, 0.5, 0.25], ["Se", "4f", 0, 0.5, 0.0483], ["Se", "4f", 0, 0.5, 0.6441]], "relaxed_in": "r²SCAN+rVV10", "starting_structure": "a calculated one, made by putting other elements into a structure from the Materials Project or the Crystallography Open Database and relaxing it with the learned potential PET-OMat"}, "ground_state": {"method": "r²SCAN+rVV10", "program": "dft", "energy_above_hull_meV_per_atom": 32, "magnetic_order": "none"}, "notes_on_the_results": {"notes": ["Without the coupling, the valence edge at Γ has three levels within 286 meV. With it, the second pair of levels there lies 89 meV lower than the first, and the third 408 meV lower. That fits one threefold level which the crystal field has split, with a split-off energy of 233 meV, though the levels' orbitals weren't examined.", "Without the coupling, the conduction edge isn't a threefold level that lies clear of the other bands, so it gets no split-off energy.", "Spins at the valence edge: the band's two branches lie 4.6 meV apart. The edge lies 0.009 Å⁻¹ from Γ, where time reversal makes them meet, and 1.2 meV higher than the band there. Near Γ they part by 2αk, with a linear coefficient α of 0.27 eV Å across [0 0 1] and next to nothing along it. The two branches carry next to no spin.", "Spins at the conduction edge: the band's two branches lie within 1 meV of each other. Near Γ they have no splitting that is linear in k, or one with a coefficient under 0.05 eV Å."]}, "run_times": {"this_property": ["r²SCAN single point, 2 runs (10 atoms): 10 s (49 k-points) and 22 s (144 k-points) on 4 vCPUs (AMD EPYC).", "r²SCAN single point with band energies, 6 runs (10 atoms, 49 k-points): from 13 s (bands at 6 k-points) to 42 s (bands at 33 k-points) on 4 vCPUs, summing to 2.1 min.", "r²SCAN+SOC single point with band energies (10 atoms, 49 k-points, with a search for the band edges): 94 s on 16 vCPUs (AMD EPYC).", "Together these used 36 vCPU-minutes."]}}